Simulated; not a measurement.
{"material": "amorphous SiO₂/largely crystalline HfO₂ with an oxide layer of 50% Sr and 50% Zr, at 10.9×10¹⁴ cations/cm²", "family": "thinner and thicker dipole layers between amorphous silica and largely crystalline hafnia", "design": {"dopant": "Zr", "codopant": "Sr", "share": 50, "cations": 12}, "added_cations_1e14_per_cm2": {"Sr": 5.44, "Zr": 5.44}, "method": "Learned potentials made this structure. NEP89 quenched the two films, and PET-MAD relaxed them, and then, with every mass set to 25 u, melted the middle of the stack at 5000 K, held it at 3200 K for 4.5 ps, cooled it to 1400 K in 9 ps and then to 100 K, and relaxed it. r²SCAN at 500 eV (PAW, Γ point, dipole correction) then relaxed it for up to 12 steps, towards 0.12 eV/Å. Atoms tagged 0 stayed where the potentials put them, and those tagged 2 moved as one body. The undoped stacks' and crystalline oxides' values were calculated beforehand in the DFT code, with the same PAW files. A threshold shift is the vacuum step of a blank, which is the same stack with a layer of HfO₂, less this stack's. The blank's layer has as many cations as this one. What HSE06 adds to the blank is taken from a blank with eight. No cell was tested for whether bonds still join the silica to the hafnia.", "check_against_measurements": "At this dose the method failed its check. With La, Al and Y, mean shifts from the blank were 0.37 V off, where predicting no shift gives 0.29, though the three came out in the measured order. From the stack with no layer, which wasn't the check's zero, they were 0.20 V off. The measured values were interpolated or scaled from other doses, and the other elements and quantities are unchecked at this one. Measured with Sr alone, in other stacks: the most negative of five caps of unknown dose (Kirsch et al., Applied Physics Letters, 2008), whose shifts were 0.25 to 0.6 V in size (Sivasubramani et al., VLSI Symposium 2007). No measured shift was compared for Zr.", "limits": "There is no silicon channel, gate metal or fixed charge, and the layer was put at the interface by hand. The potentials have no explicit long-range electrostatics. PET-MAD's energies favour large dipoles more than r²SCAN's do, so it probably exaggerates differences between layers. The slab's free faces can set its gap. The melt's height is fixed by an assumed volume for each oxide, which the added thickness mostly repeats.", "note": "This is one small glass. Its step scatters from glass to glass by 0.6 to 1.2 V, depending on the layer, so only the mean of many is a prediction. A state's shares are as the DFT code divides it among the atoms, and another division would give other shares.", "zero_of_the_shifts": "The blank only adds HfO₂ to HfO₂, which should shift nothing, yet its vacuum step lies 0.41 ± 0.05 V from that of the stack with no layer, for an unknown cause. So the zero of these shifts is unsure by about that much, and those from the blank were mostly more negative than the measured ones.", "threshold_shift_of_all_cells_V": {"mean": -0.906, "standard_error": 0.074, "cells": 127, "mean_from_the_stack_with_no_layer": -0.501}, "r2SCAN": {"vacuum_step_hafnia_less_silica_eV": -0.439, "slab_gap_eV": 4.236, "highest_filled_state_shares": {"O": 0.94, "Si": 0.0, "Hf": 0.05, "Zr": 0.0, "Sr": 0.0}, "lowest_empty_state_shares": {"O": 0.52, "Si": 0.1, "Hf": 0.04, "Zr": 0.29, "Sr": 0.06}, "threshold_shift_V": -1.507, "largest_force_left_eV_per_angstrom": 0.091, "dopants": {"Sr": {"effective_coordination_number": 5.2, "oxygen_bond_angstrom": 2.525, "share_of_its_oxygens_on_Si": 0.65, "share_of_its_oxygens_on_Hf": 0.27}, "Zr": {"effective_coordination_number": 5.44, "oxygen_bond_angstrom": 2.094, "share_of_its_oxygens_on_Si": 0.24, "share_of_its_oxygens_on_Hf": 0.6}}, "Si_O_Si_bridges": 41, "oxygens_on_one_Si": 14, "O_O_bonds": 0}, "structure_from_the_learned_potentials": {"cell_angstrom": [10.5, 10.5, 30.0], "elements": "O O O O O Si O Si O O O O Si O Si O Si O Si O O O O Si O Si Si Si O Si O O O Si O Si Si O Si Si O O Si O O Si O Si O O O O O O O Si Si O O O O Si O O O O O O Si O O Si O O O O Hf O Hf Hf Hf Hf O O O O O O O Hf O O O O O O Hf O Hf Hf O O O O O O Hf O O O O Hf O Hf O O O Hf O Hf O O O O Hf O O O O O Hf Hf Hf O O Hf Hf O O Hf O Hf Hf Hf Zr O Sr O O Zr O Zr Sr O Sr O O O Zr Sr O Sr Zr O O O Sr Zr O O O O O O", "tags": "111010001010100110011111111010010001111111010010001100111010000001000010112111222221212221211121221211112122112121212222221122122212111112112112111111111111111111111111111111", "positions_angstrom": [[2.72, 1.64, 10.905], [2.609, 7.341, 9.407], [5.038, 7.192, 10.264], [7.817, 4.798, 7.832], [4.372, 9.357, 14.438], [1.522, 1.25, 6.082], [5.402, 3.393, 7.576], [4.64, 0.647, 6.213], [5.549, 6.815, 13.769], [2.52, 8.545, 5.262], [4.025, 4.865, 9.587], [1.077, 5.396, 6.562], [3.044, 0.056, 10.798], [9.558, 6.74, 7.794], [8.636, 4.002, 6.676], [9.413, 1.095, 9.235], [1.246, 2.304, 11.098], [3.071, 0.876, 5.968], [10.462, 2.067, 8.435], [4.026, 1.408, 14.2], [2.247, 5.184, 16.959], [6.55, 9.254, 9.228], [7.654, 8.138, 14.339], [2.681, 3.745, 16.351], [3.083, 10.039, 12.348], [0.784, 3.624, 13.841], [6.972, 7.257, 13.115], [1.106, 8.886, 5.979], [4.303, 3.741, 16.315], [4.436, 5.568, 5.58], [0.708, 10.421, 5.519], [0.778, 2.86, 9.647], [4.964, 9.688, 5.579], [10.241, 6.297, 6.374], [1.336, 2.779, 5.476], [5.658, 0.132, 9.203], [3.634, 6.381, 10.275], [6.35, 1.316, 10.075], [6.607, 1.244, 11.728], [9.217, 1.446, 10.847], [2.952, 6.125, 11.683], [9.399, 5.319, 10.019], [2.011, 4.146, 6.108], [0.206, 1.09, 11.539], [1.316, 8.785, 7.606], [4.153, 4.334, 8.06], [6.357, 2.679, 12.368], [5.995, 3.208, 6.051], [0.04, 7.7, 5.596], [4.352, 5.691, 7.201], [8.879, 2.94, 11.093], [6.977, 8.025, 11.666], [7.597, 3.036, 5.945], [9.241, 5.176, 5.707], [2.136, 9.853, 9.655], [4.325, 0.078, 13.39], [6.49, 7.866, 10.108], [9.753, 3.099, 7.417], [8.141, 0.548, 11.737], [5.626, 4.54, 5.186], [3.855, 8.33, 7.5], [4.02, 8.399, 5.871], [4.667, 7.1, 5.135], [5.421, 1.825, 5.447], [1.115, 1.322, 7.627], [4.445, 10.163, 10.135], [2.792, 3.655, 7.462], [5.012, 0.698, 7.797], [2.661, 8.774, 8.523], [3.067, 4.83, 5.066], [7.396, 6.764, 9.362], [8.626, 5.834, 8.762], [8.777, 9.094, 17.221], [6.412, 3.256, 19.663], [2.261, 1.974, 24.932], [0.425, 4.297, 19.021], [4.005, 4.557, 20.733], [5.76, 5.419, 21.311], [7.51, 8.371, 24.505], [2.259, 5.785, 23.41], [0.51, 8.372, 24.508], [0.51, 3.121, 24.507], [7.511, 6.898, 23.117], [6.089, 9.468, 16.684], [0.509, 9.623, 22.923], [9.084, 1.742, 17.532], [0.511, 1.65, 23.118], [5.761, 7.226, 24.931], [0.511, 4.373, 22.925], [5.466, 7.963, 15.543], [9.258, 9.665, 24.879], [0.937, 9.858, 15.706], [2.101, 5.398, 21.134], [1.788, 8.556, 20.705], [9.259, 1.974, 24.931], [9.229, 0.427, 21.341], [4.011, 8.371, 24.508], [7.509, 1.648, 23.117], [3.71, 9.401, 20.711], [5.759, 5.785, 23.409], [2.158, 3.666, 14.764], [7.313, 0.322, 19.261], [5.838, 1.771, 17.636], [8.792, 6.104, 16.332], [2.26, 7.224, 24.934], [4.1, 7.772, 19.596], [5.759, 0.536, 23.407], [9.26, 7.224, 24.933], [5.723, 0.029, 21.248], [9.688, 6.876, 18.644], [4.008, 4.371, 22.926], [0.562, 10.344, 20.656], [7.51, 9.622, 22.922], [0.433, 7.094, 20.303], [4.008, 9.621, 22.924], [0.509, 7.205, 15.926], [2.258, 9.666, 24.882], [2.259, 0.536, 23.408], [0.51, 6.899, 23.118], [9.26, 0.536, 23.406], [5.76, 1.975, 24.932], [5.759, 4.417, 24.884], [10.371, 3.726, 16.628], [9.499, 5.71, 21.195], [7.51, 3.12, 24.508], [4.01, 1.649, 23.118], [4.015, 2.672, 20.424], [4.01, 6.897, 23.121], [7.508, 4.372, 22.924], [2.257, 4.416, 24.884], [7.757, 9.58, 20.758], [9.26, 5.785, 23.409], [3.539, 6.739, 18.04], [4.04, 0.078, 19.128], [8.897, 3.194, 20.909], [0.433, 2.272, 18.187], [5.454, 1.401, 19.692], [9.259, 4.414, 24.881], [4.363, 5.004, 18.768], [7.506, 0.262, 17.224], [5.76, 9.666, 24.881], [0.222, 3.777, 20.945], [7.57, 4.614, 20.648], [4.01, 3.12, 24.509], [7.689, 7.132, 17.976], [1.545, 7.197, 18.444], [9.574, 10.304, 13.814], [0.664, 0.0, 18.569], [9.722, 8.654, 20.529], [5.974, 3.974, 17.688], [7.987, 5.976, 13.002], [8.777, 2.773, 15.745], [4.891, 3.645, 13.992], [2.189, 2.409, 17.167], [3.817, 0.449, 16.63], [5.675, 0.145, 12.476], [10.197, 2.479, 14.207], [7.212, 8.006, 19.675], [0.304, 8.927, 17.242], [0.557, 6.074, 11.475], [3.617, 7.827, 16.35], [7.307, 4.51, 11.091], [9.425, 6.71, 14.468], [1.306, 3.438, 12.263], [10.434, 7.938, 13.277], [0.105, 5.104, 13.852], [2.172, 8.096, 14.273], [0.169, 5.654, 17.31], [8.007, 0.956, 15.353], [0.728, 2.003, 20.159], [5.871, 6.585, 17.006], [2.376, 0.371, 21.364], [7.479, 5.231, 18.694], [7.075, 3.764, 15.993]]}, "structure_after_r2SCAN": {"cell_angstrom": [10.5, 10.5, 30.0], "elements": "O O O O O Si O Si O O O O Si O Si O Si O Si O O O O Si O Si Si Si O Si O O O Si O Si Si O Si Si O O Si O O Si O Si O O O O O O O Si Si O O O O Si O O O O O O Si O O Si O O O O Hf O Hf Hf Hf Hf O O O O O O O Hf O O O O O O Hf O Hf Hf O O O O O O Hf O O O O Hf O Hf O O O Hf O Hf O O O O Hf O O O O O Hf Hf Hf O O Hf Hf O O Hf O Hf Hf Hf Zr O Sr O O Zr O Zr Sr O Sr O O O Zr Sr O Sr Zr O O O Sr Zr O O O O O O", "tags": "111010001010100110011111111010010001111111010010001100111010000001000010112111222221212221211121221211112122112121212222221122122212111112112112111111111111111111111111111111", "positions_angstrom": [[2.836, 1.643, 10.788], [2.609, 7.34, 9.398], [5.054, 7.203, 10.205], [7.817, 4.798, 7.832], [4.455, 9.203, 14.284], [1.522, 1.25, 6.082], [5.402, 3.393, 7.576], [4.64, 0.647, 6.213], [5.64, 6.655, 13.576], [2.52, 8.545, 5.262], [4.015, 4.874, 9.586], [1.077, 5.396, 6.562], [3.101, 0.047, 10.735], [9.558, 6.74, 7.794], [8.636, 4.002, 6.676], [9.433, 1.073, 9.206], [1.346, 2.262, 11.005], [3.071, 0.876, 5.968], [10.462, 2.067, 8.435], [4.16, 1.292, 14.114], [2.34, 4.998, 16.786], [6.586, 9.215, 9.136], [7.741, 7.959, 14.225], [2.79, 3.567, 16.18], [3.128, 10.02, 12.27], [0.885, 3.507, 13.721], [7.066, 7.139, 12.965], [1.106, 8.886, 5.979], [4.404, 3.577, 16.179], [4.436, 5.568, 5.58], [0.708, 10.421, 5.519], [0.816, 2.866, 9.6], [4.964, 9.688, 5.579], [10.241, 6.297, 6.374], [1.336, 2.779, 5.476], [5.697, 0.087, 9.158], [3.652, 6.406, 10.271], [6.42, 1.245, 10.028], [6.713, 1.111, 11.675], [9.313, 1.376, 10.831], [2.996, 6.194, 11.697], [9.401, 5.23, 9.964], [2.011, 4.146, 6.108], [0.337, 1.014, 11.431], [1.316, 8.785, 7.606], [4.153, 4.334, 8.06], [6.492, 2.543, 12.316], [5.995, 3.208, 6.051], [0.04, 7.7, 5.596], [4.352, 5.691, 7.201], [8.994, 2.864, 11.131], [7.034, 8.028, 11.588], [7.597, 3.036, 5.945], [9.241, 5.176, 5.707], [2.147, 9.872, 9.623], [4.412, -0.035, 13.294], [6.511, 7.859, 10.059], [9.753, 3.099, 7.417], [8.247, 0.432, 11.663], [5.626, 4.54, 5.186], [3.855, 8.33, 7.5], [4.02, 8.399, 5.871], [4.667, 7.1, 5.135], [5.421, 1.825, 5.447], [1.115, 1.322, 7.627], [4.478, 10.09, 10.064], [2.792, 3.655, 7.462], [5.012, 0.698, 7.797], [2.661, 8.774, 8.523], [3.067, 4.83, 5.066], [7.401, 6.738, 9.338], [8.626, 5.834, 8.762], [8.922, 8.911, 16.968], [6.577, 3.046, 19.412], [2.391, 1.762, 24.68], [0.52, 4.096, 18.773], [4.135, 4.341, 20.509], [5.892, 5.209, 21.066], [7.641, 8.16, 24.254], [2.39, 5.574, 23.158], [0.641, 8.161, 24.256], [0.641, 2.91, 24.256], [7.641, 6.687, 22.866], [6.214, 9.26, 16.483], [0.64, 9.412, 22.671], [9.162, 1.591, 17.299], [0.642, 1.438, 22.866], [5.892, 7.015, 24.68], [0.641, 4.162, 22.673], [5.554, 7.776, 15.37], [9.389, 9.454, 24.627], [1.128, 9.668, 15.513], [2.224, 5.188, 20.876], [1.914, 8.372, 20.453], [9.39, 1.762, 24.679], [9.355, 0.237, 21.091], [4.142, 8.16, 24.257], [7.64, 1.437, 22.865], [3.841, 9.216, 20.477], [5.89, 5.574, 23.158], [2.281, 3.535, 14.595], [7.455, 0.116, 19.007], [5.966, 1.564, 17.388], [8.898, 5.879, 16.125], [2.39, 7.013, 24.682], [4.213, 7.581, 19.361], [5.89, 0.324, 23.155], [9.391, 7.013, 24.681], [5.858, -0.173, 20.994], [9.801, 6.683, 18.414], [4.139, 4.16, 22.674], [0.691, 10.165, 20.41], [7.64, 9.411, 22.67], [0.553, 6.919, 20.077], [4.139, 9.41, 22.672], [0.596, 7.025, 15.704], [2.388, 9.455, 24.63], [2.39, 0.325, 23.156], [0.641, 6.688, 22.867], [9.391, 0.325, 23.154], [5.89, 1.764, 24.68], [5.89, 4.206, 24.632], [10.484, 3.536, 16.391], [9.622, 5.519, 20.951], [7.64, 2.909, 24.256], [4.141, 1.438, 22.867], [4.183, 2.467, 20.186], [4.14, 6.686, 22.87], [7.638, 4.161, 22.673], [2.388, 4.204, 24.633], [7.888, 9.399, 20.518], [9.391, 5.574, 23.157], [3.645, 6.537, 17.833], [4.176, -0.123, 18.888], [9.039, 2.998, 20.669], [0.521, 2.071, 17.96], [5.601, 1.195, 19.432], [9.39, 4.203, 24.629], [4.495, 4.824, 18.559], [7.627, 0.078, 16.975], [5.891, 9.455, 24.629], [0.358, 3.583, 20.697], [7.707, 4.41, 20.41], [4.141, 2.909, 24.257], [7.811, 6.966, 17.757], [1.649, 7.043, 18.204], [9.843, 10.183, 13.694], [0.773, -0.163, 18.318], [9.852, 8.483, 20.252], [6.1, 3.81, 17.496], [8.088, 5.884, 12.776], [8.868, 2.624, 15.515], [5.106, 3.52, 13.945], [2.288, 2.223, 16.961], [3.878, 0.25, 16.456], [5.753, 0.014, 12.366], [10.346, 2.306, 14.027], [7.344, 7.81, 19.458], [0.453, 8.721, 17.037], [0.588, 5.94, 11.382], [3.705, 7.599, 16.129], [7.335, 4.357, 10.988], [9.508, 6.597, 14.319], [1.419, 3.396, 12.147], [10.537, 7.798, 13.091], [0.157, 4.957, 13.731], [2.324, 7.837, 14.024], [0.268, 5.454, 17.096], [8.14, 0.796, 15.112], [0.851, 1.808, 19.924], [5.987, 6.393, 16.796], [2.51, 0.18, 21.11], [7.6, 5.059, 18.468], [7.148, 3.596, 15.753]]}, "run_times": ["melt and quench of 2 cells with the learned potential PET-MAD, 64 runs (174 atoms): 2,868 to 5,263 s each on 4 vCPUs (AMD EPYC, Intel Xeon).", "r²SCAN relaxation, 127 runs (174 atoms): 126 to 1,047 s each on 16 vCPUs (AMD EPYC, Intel Xeon).", "HSE06 single point, 4 runs (174 atoms): 421 to 773 s each on 16 vCPUs (AMD EPYC)."]}